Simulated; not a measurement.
{"formula": "CaCu2Si", "space_group": "Cmcm", "property": "optical response and colour of a metal", "method": {"name": "r²SCAN", "program": "dft", "known_error": "In our tests on 21 metals, its reflectance near 633 nm missed the measured one by 4 percentage points in the median, but by 19 to 28 in copper, TiN and AuAl₂, and in an earlier test by 38 in VN."}, "notes": ["The spectrum is that of independent particles, without local fields or spin–orbit coupling. The free electrons' damping isn't calculated, but taken as 0.1 eV. The transitions between bands are smeared by 0.1 eV, and their lifetimes, which would smooth peaks and dips, are left out.", "A reflectance is a flat surface's at normal incidence, and the colour is that of its mirror reflection in daylight. They and ε are means over polarisations. The film is free-standing and has that mean ε, and the sunlight is AM1.5G. The sphere is far smaller than the wavelength, and a value for a range is a mean over photon energy. The dip is the lowest clear local minimum from 390 to 750 nm, and its place is only rough.", "r²SCAN puts the filled d bands of Cu too high, so any transitions from them begin too low, in a true metal by some tenths of an eV.", "The lowest plasmon is taken as the first energy at which ε₁ rises through zero with an ε₂ under 2, or under 5 if that zero is sharp. The strongest peak of energy loss can lie far higher. Over 8 eV ε₁ often grazes zero, so the plasmon can be many eV wide, and another zero could have counted. Its energy hasn't been tested against measurement."], "values": {"unscreened_plasma_energy_of_free_electrons_eV": 4.39, "least_unscreened_plasma_energy_over_polarisations_eV": 3.34, "polarisation_of_plasmon_and_onset": "along c", "lowest_plasmon_eV": 13.34, "interband_onset_eV": null, "reflectance_percent": {"450 nm": 43, "550 nm": 38, "633 nm": 43, "650 nm": 44}, "permittivity_at_633_nm": {"ε1": -0.07, "ε2": 8.6}, "dip_in_reflectance": {"wavelength_nm": 570, "reflectance_percent": 37}, "interband_ε2": {"0.5 eV": 40, "0.75 eV": 33, "1 eV": 23, "1.25 eV": 14, "1.5 eV": 8.2, "2 eV": 8.3, "3 eV": 9.9, "5 eV": 5.2}, "plasmonic_quality_−ε1/ε2_at_633_nm": 0.01, "colour_CIELAB": {"L*": 69, "a*": 3, "b*": -4, "C*": 4}, "sunlight_absorbed_by_an_opaque_piece_percent": 45, "daylight_through_a_10_nm_film_percent": 42, "width_of_hyperbolic_range_eV": 0.0, "absorption_of_a_small_sphere_in_water_um2_per_um3": {"400 to 700 nm": 22, "700 to 1350 nm": 9.8}, "mean_interband_ε2_from_800_to_2500_nm": 23}, "structure": {"cell": {"a": 3.912, "b": 10.499, "c": 6.834}, "sites": [["Ca", "4c", 0, 0.0456, 0.25], ["Cu", "8f", 0, 0.3207, 0.0665], ["Si", "4c", 0, 0.7638, 0.25]], "relaxed_in": "r²SCAN", "starting_structure": "a calculated one from the Alexandria database"}, "ground_state": {"method": "r²SCAN", "program": "dft", "energy_above_hull_meV_per_atom": 51, "magnetic_order": "none"}, "notes_on_the_results": {"notes": ["The free electrons' plasma energy is 4.39 eV (4.7 along a, 3.3 along b and 4.9 along c). The plasmon is given for light polarised along c, where the crystal conducts best. That polarisation's ε₁ first rises through zero at 2.20 eV, but with an ε₂ of 7.6 that is too damped to count as a plasmon. The lowest zero that is sharp, or has little loss, is the plasmon at 13.34 eV.", "Up to 8 eV, the mean ε₂ of the transitions between bands has a local peak of 11 at 2.6 eV. For light polarised along c, the ε₂ of the transitions between bands is already over 1 at 0.3 eV, the lowest energy that is looked at, so no onset is given. A clear window, in which it stays under 1 just above the plasmon, is looked for only where the plasmon lies under 5 eV.", "At 633 nm, by axis, ε is 1.5 + 9.6i along a, 2.8 + 9.0i along b and −4.5 + 7.2i along c. Depending on the polarisation, it reflects 39% along a, 36% along b and 54% along c, a contrast of 18 points.", "Between 0.5 and 5 eV, a small sphere of it in water absorbs with its most prominent peak at 2.04 eV, where its cross-section for each volume is 21 μm² per μm³ and ε is −3.0 + 6.8i for the polarisation that absorbs most. By 5 eV that cross-section has risen further, to 86. The sphere's plasmon needs ε₁ near −3.5 and a small ε₂.", "From 2.79 eV to 6.38 eV, ε₁ is negative for one polarisation and positive for another, and that is the widest of several such stretches. But to count as hyperbolic it has to be larger in size than ε₂ in both, and no such range is 0.05 eV wide. Within that stretch it comes nearest at 3.60 eV, where ε is 1.1 + 9.5i along a, 2.6 + 6.0i along b and −3.1 + 9.4i along c.", "The remaining notes are on the crystal's structure and ground state.", "The crystal lies 51 meV per atom above another structure of this formula, one from Alexandria in space group P6_3/mmc."]}, "run_times": {"this_property": ["r²SCAN single point with independent-particle optics (8 atoms, 540 k-points, 270-point k-mesh for the optics, 106 bands, k·p interpolation between the k-points): 1.7 min on 4 vCPUs (Intel Xeon)."]}}